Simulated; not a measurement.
{"formula": "BaAu4Al8Ge", "space_group": "P4mm", "property": "plasma frequency and Fermi velocity", "method": {"name": "r²SCAN", "program": "The DFT code and BoltzTraP2 26.3.1", "known_error": "In our tests on 28 metals, its plasma frequencies missed the measured ones by 13% in the median and were mostly too high, most of all in the magnets Fe and FeSn, at 1.7 and 2.6 times the measured."}, "notes": ["BoltzTraP2 interpolated the bands from 510 irreducible k-points. The sums over the Fermi surface are at 300 K, without spin–orbit coupling. The plasma frequency is Drude's, unscreened. All electrons are taken to have one mean free path λ, which isn't calculated. Correlations that make electrons heavier are left out."], "structure": {"cell": {"a": 4.334, "c": 14.567}, "sites": [["Ba", "1a", 0, 0, 0], ["Au", "1a", 0, 0, 0.2915], ["Au", "1a", 0, 0, 0.6964], ["Au", "1b", 0.5, 0.5, 0.4948], ["Au", "1b", 0.5, 0.5, 0.894], ["Al", "2c", 0.5, 0, 0.196], ["Al", "2c", 0.5, 0, 0.3941], ["Al", "2c", 0.5, 0, 0.5967], ["Al", "2c", 0.5, 0, 0.796], ["Ge", "1b", 0.5, 0.5, 0.0884]], "relaxed_in": "r²SCAN", "starting_structure": "a calculated one, made by putting other elements into a structure from the Materials Project or the Crystallography Open Database and relaxing it with the learned potential PET-OMat"}, "values": {"plasma_frequency_eV": 4.39, "rms_fermi_velocity_1e5_m_per_s": 7.45, "resistivity_times_mean_free_path_1e-16_ohm_m2": 20.1, "lowest_plasma_frequency_eV": 1.97, "highest_plasma_frequency_eV": 5.19, "resistivity_times_mean_free_path_along_best_axis_1e-16_ohm_m2": 14.5, "resistivity_times_mean_free_path_along_worst_axis_1e-16_ohm_m2": 83.4}, "ground_state": {"method": "r²SCAN", "program": "dft", "energy_above_hull_meV_per_atom": 0, "magnetic_order": "none"}, "notes_on_the_results": {"notes": ["The plasma frequency is 5.19 eV in the ab plane and 1.97 along c, with a root mean square of 4.39. On their own k-mesh, these sums have 0.26 states per eV and atom at the Fermi level.", "The resistivity times λ is 14.5 × 10⁻¹⁶ Ω m² in the ab plane and 83.4 along c, with a harmonic mean of 20.1."]}, "run_times": {"this_property": ["r²SCAN single point with band energies, 7 runs (14 atoms, 243 k-points): from 12 s (bands at 40 k-points) to 38 s (bands at 320 k-points) on 16 vCPUs (AMD EPYC), summing to 3.0 min.", "BoltzTraP2, band interpolation and Boltzmann transport, 4 runs (14 atoms, 6 bands): from 4 s (40 irreducible k-points) to 7 s (510 irreducible k-points) on 4 vCPUs (Intel Xeon), summing to 21 s.", "Together these used 50 vCPU-minutes."]}}